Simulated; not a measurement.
{"formula": "Al4Sb3As", "space_group": "P-43m", "property": "a dopant's or impurity's charge states, levels and formation energy", "of": {"defect": "Sn on Al's site"}, "series": ["Guests on Al's site in Al4Sb3As (P-43m)", "Sn on Al's site in different crystals"], "results": {"r²SCAN+rVV10": {"method": {"name": "r²SCAN+rVV10 supercell at one k-point, searched from several starting structures in PBEsol, corrected for its size, and set against HSE06's band edges, with the energies of the states that are stable or nearly so from a larger supercell of 96 atoms at four k-points", "program": "VASP 6.6.1 for the supercells and the alignment of the band edges, and our DFT code for the host's permittivities, gap in HSE06 and competing phases, with our own scripts for the search, the relaxations and the size correction", "known_error": "As it's run here, 16 levels of single donors were 0.12 eV from measured ones on average, or 39% of their mean depth. It gave no value for 4 more, which may be the harder ones. The tests of the method as it's run here weren't blind: the calculation, and our rules for which values count, were refined after results on those cases had been seen, though nothing was fitted to them. With earlier builds and no larger supercell, a blind test missed our pass mark on 20 donors, whose depths were 0.15 eV from measured ones on average (75% of the mean depth). Formation energies were checked only for 8 interstitial 3d metals in Si, and were 0.43 eV (16%) from measured ones on average, and mostly too low.", "formation_energies": "They are VASP's, all shifted by under 0.01 eV, which is our DFT code's difference from it on single points at a charge of +1, each with its own elements. That is because VASP's PAW files here are lighter."}, "values": {"host_band_gap_in_HSE06_eV": 1.42, "stable_charges": [1, 0], "further_charges_may_be_stable": true, "transition_levels": [{"charges": "+1/0", "above_valence_band_eV": null, "below_conduction_band_eV": null}], "formation_energy_with_fermi_level_at_valence_band_top_eV": {"+1": -0.37, "0": null, "-1": 2.65}, "formation_energy_with_fermi_level_in_mid_gap_eV": 0.34, "growth_for_these_energies": {"favours_the_defect": "most", "chemical_potentials_from_elements_at_0_K_eV": {"Sn": -0.01, "Al": -0.48}, "in_equilibrium_with": ["the phases into which the crystal would decompose, in its place", "elemental Sb", "solid Sn₄Sb₃ (structure by analogy)", "solid AlSb from the Materials Project"]}, "unpaired_electrons": {"+1": 0, "0": 1}}, "bader_charges": {"method": "Bader's partition of r²SCAN+rVV10's density in our DFT code, on VASP's structures and spins, in units of e. They are usually much smaller than formal charges.", "by_the_cell's_charge": {"+1": {"guest": 0.51, "atom_that_it_replaces": 1.91, "nearest_neighbours": [{"element": "Sb", "count": 3, "mean_charge": -1.38, "in_the_perfect_crystal": -1.87}, {"element": "As", "count": 1, "mean_charge": -1.62, "in_the_perfect_crystal": -2.03}]}}}, "second_code": {"method": "Our DFT code repeated the stable states in r²SCAN+rVV10 as single points on VASP's structures and spins, with its own PAW files and its own energies of the elements. It then searched each for a lower electronic state, with the spin free and the atoms held. The structures, the band edges, any change in a larger supercell and any hydrogen-like estimate are taken from the first calculation, so those aren't checked. For a localised carrier only the closed shell at its structure was repeated, since its energy is taken from that.", "formation_energy_from_the_elements_in_mid_gap": {"VASP_eV": 0.81, "dft_eV": 0.81, "difference_as_percent": 0.0}, "search_by_charge": {"+1": "It found no state more than 0.05 eV lower."}}}, "HSE06": {"method": {"name": "HSE06 supercell at one k-point, with the atoms relaxed from where r²SCAN+rVV10 left them after a search in PBEsol, and corrected for its size, with r²SCAN+rVV10's changes of energy in a larger supercell of 96 atoms at four k-points", "program": "Our DFT code, after the semilocal runs in VASP 6.6.1, with our own scripts for the search, the relaxations and the size correction", "known_error": "As it's run here, 19 levels of single donors were 0.10 eV from measured ones on average, or 32% of their mean depth. It gave no value for 1 more, which may be the harder ones. The tests of the method as it's run here weren't blind: the calculation, and our rules for which values count, were refined after results on those cases had been seen, though nothing was fitted to them. With an earlier build of VASP, no larger supercell and the atoms held, a blind test missed our pass mark on 20 donors, whose depths were 0.13 eV from measured ones on average (59% of the mean depth)."}, "values": {"host_band_gap_eV": 1.42, "stable_charges": [1, 0], "further_charges_may_be_stable": true, "transition_levels": [{"charges": "+1/0", "rests_on": "a hydrogen-like model with r²SCAN's band mass", "above_valence_band_eV": 1.4, "below_conduction_band_eV": 0.02, "kind": "shallow donor"}]}}, "DD-RSH-CAM": {"method": {"name": "DD-RSH-CAM supercell at one k-point, with the atoms relaxed from where r²SCAN+rVV10 left them after a search in PBEsol, and corrected for its size, with r²SCAN+rVV10's changes of energy in a larger supercell of 96 atoms at four k-points", "program": "Our DFT code, after the semilocal runs in VASP 6.6.1, with our own scripts for the search, the relaxations and the size correction", "known_error": "As it's run here, 20 levels of single donors were 0.15 eV from measured ones on average, or 50% of their mean depth, and mostly too deep. The tests of the method as it's run here weren't blind: the calculation, and our rules for which values count, were refined after results on those cases had been seen, though nothing was fitted to them. With an earlier build of VASP, no larger supercell and the atoms held, a blind test missed our pass mark on 17 donors, whose depths were 0.19 eV from measured ones on average (79% of the mean depth)."}, "values": {"host_band_gap_eV": 1.47, "stable_charges": [1, 0], "further_charges_may_be_stable": true, "transition_levels": [{"charges": "+1/0", "rests_on": "a hydrogen-like model with r²SCAN's band mass", "above_valence_band_eV": 1.45, "below_conduction_band_eV": 0.02, "kind": "shallow donor"}]}}}, "agreement": "The functionals r²SCAN+rVV10, HSE06 and DD-RSH-CAM agree that this defect can turn positive (a donor level), and that it is stable at a charge of +1 and 0. A level counts here however deep it is, and needn't dope the crystal. Further charges may be stable in each. The one level that can be compared is (+1/0): HSE06 and DD-RSH-CAM make it shallow by the same hydrogen-like model, and differ by under 1% of the gap. Levels that aren't settled in r²SCAN+rVV10 are left out of this comparison, and may differ more. These results aren't independent: the hybrids start from r²SCAN+rVV10's structures and spins, or from each other's, and try no other charge, and r²SCAN+rVV10 takes HSE06's band edges.", "formation_energy_from_the_elements_in_mid_gap": {"about": "The guest comes from its element at 0 K, and any atom that it replaces returns to its own, so no compound limits their chemical potentials. The Fermi level is in the middle of HSE06's gap, and each method has its own lowest charge there. The elements have r²SCAN's structures and magnetic orders in each method, but for weak moments and moves worth under 0.05 eV, and any change that r²SCAN found in a larger supercell is added in each. Unless it's noted otherwise, the r²SCAN and rev-vdW-DF2 values are VASP's, shifted by our DFT code's difference from it on single points in r²SCAN. The HSE06 value comes from the same code and supercells as its levels, with no dispersion forces. The rev-vdW-DF2 value comes from single points in VASP on r²SCAN's structures and spins, at each charge within 0.5 eV of the lowest in r²SCAN. HSE06's and rev-vdW-DF2's formation energies haven't been checked against measurements.", "r²SCAN+rVV10": {"program": "VASP, shifted towards our DFT code", "charge": 1, "energy_eV": 0.81}, "HSE06": {"program": "our DFT code", "charge": 1, "energy_eV": 0.94, "by_charge_with_fermi_level_at_valence_band_top_eV": {"+1": 0.22}}, "rev-vdW-DF2": {"program": "VASP, shifted towards our DFT code", "charge": 1, "energy_eV": 0.86}, "agreement": {"on_the_sign": "they agree", "spread_eV": 0.13, "spread_as_percent_of_the_mean_size": 15}}, "explaining_quantities": {"about": "These are for the first supercell, and the charges that came out stable, except those whose energy is only an estimate. Each functional relaxes from the last one's structure, and stops once it's predicted to gain under 8 meV more (16 in r²SCAN, after its first step), so distances may be a few hundredths of an Å off its own minimum, or still the last one's. One k-point can split bonds that should be equal, by as much as 6% for a soft centre in a narrow gap, and so a splitting of that size doesn't show a real distortion. A guest's move off its site may be false too. Orbitals are Kohn–Sham ones at the supercell's one k-point, which misses the band edges, and count from that functional's own valence-band top with no correction for the cell's charge, so they aren't transition levels. The nearest atoms needn't all be bonded.", "host_band_edges_on_r²SCAN+rVV10's_structure_with_the_mean_potentials_aligned": {"r²SCAN+rVV10": {"valence_band_top_eV": 0.0, "conduction_band_bottom_eV": 1.13}, "HSE06": {"valence_band_top_eV": -0.26, "conduction_band_bottom_eV": 1.17}}, "host_static_permittivity_in_r²SCAN_principal_values": [11.3, 11.3, 11.3], "r²SCAN+rVV10": {"moments_and_shares": "within VASP's atomic spheres", "nearest_atoms_of_the_replaced_atom_Å": {"As": [2.51], "Sb": [2.65, 2.65, 2.65]}, "by_charge": {"+1": {"no_atom_moved_in_this_functional": true, "nearest_atoms_Å": {"As": [2.66], "Sb": [2.79, 2.79, 2.79]}, "guest_off_its_site_Å": 0.06, "largest_move_of_a_host_atom_Å": 0.16, "the_cell's_moment_μB": 0, "highest_filled_orbital": {"eV": -0.56, "percent_on_the_guest": 1}, "lowest_empty_orbital": {"eV": 1.34, "percent_on_the_guest": 26}}, "0": {"is_settled": false, "nearest_atoms_Å": {"As": [2.78], "Sb": [2.82, 2.83, 2.83]}, "guest_off_its_site_Å": 0.06, "largest_move_of_a_host_atom_Å": 0.31, "percent_of_the_trapped_carrier_on_the_guest": 29}}}, "HSE06": {"moments_and_shares": "Hirshfeld's and Voronoi's, in our DFT code", "nearest_atoms_of_the_replaced_atom_Å": {"As": [2.51], "Sb": [2.65, 2.65, 2.65]}, "by_charge": {"+1": {"no_atom_moved_in_this_functional": true, "nearest_atoms_Å": {"As": [2.67], "Sb": [2.79, 2.79, 2.79]}, "guest_off_its_site_Å": 0.06, "largest_move_of_a_host_atom_Å": 0.16, "the_cell's_moment_μB": 0, "highest_filled_orbital": {"eV": -0.6, "percent_on_the_guest": 1}, "lowest_empty_orbital": {"eV": 1.7, "percent_on_the_guest": 10}}}}, "DD-RSH-CAM": {"moments_and_shares": "Hirshfeld's and Voronoi's, in our DFT code", "nearest_atoms_of_the_replaced_atom_Å": {"As": [2.51], "Sb": [2.65, 2.65, 2.65]}, "by_charge": {"+1": {"no_atom_moved_in_this_functional": true, "nearest_atoms_Å": {"As": [2.67], "Sb": [2.79, 2.79, 2.79]}, "guest_off_its_site_Å": 0.06, "largest_move_of_a_host_atom_Å": 0.16, "the_cell's_moment_μB": 0, "highest_filled_orbital": {"eV": -0.6, "percent_on_the_guest": 1}, "lowest_empty_orbital": {"eV": 1.78, "percent_on_the_guest": 10}}}}}, "structure": {"host": {"relaxed_in": "r²SCAN+rVV10", "relaxed_by": "our DFT code", "cell": {"a": 6.035}, "sites": [["Al", "4e", 0.2401, 0.2401, 0.2401], ["Sb", "3c", 0, 0.5, 0.5], ["As", "1a", 0, 0, 0]], "starting_structure": "an ordered model of a disordered alloy, made by putting other elements into a structure from the Materials Project or the Crystallography Open Database and relaxing it with the learned potential PET-OMat"}, "defect_in_r²SCAN+rVV10": {"supercell_vectors_Å": [[-6.035, -6.035, 6.035], [-6.035, 6.035, 6.035], [-6.035, 0.0, -12.07]], "the_16_nearest_atoms_from_the_guest_by_charge_Å": {"+1": [["As", -1.54, -1.54, -1.54], ["Sb", 1.63, 1.61, -1.58], ["Sb", -1.58, 1.62, 1.63], ["Sb", 1.63, -1.58, 1.62], ["Al", -2.95, -0.02, -2.95], ["Al", -0.02, -2.96, -2.95], ["Al", -2.95, -2.96, -0.02], ["Al", -0.07, 3.13, -2.95], ["Al", -2.95, 3.13, -0.07], ["Al", -2.95, -0.08, 3.14], ["Al", 3.15, -0.08, -2.95], ["Al", -0.05, -2.96, 3.15], ["Al", 3.15, -2.96, -0.06], ["Al", 0.01, 3.12, 3.14], ["Al", 3.14, 3.12, 0.0], ["Al", 3.15, -0.02, 3.14]], "0, not settled": [["As", -1.57, -1.66, -1.59], ["Sb", -1.46, 1.69, 1.73], ["Sb", 1.7, -1.5, 1.69], ["Sb", 1.74, 1.68, -1.47], ["Al", -2.89, -0.04, -2.91], ["Al", -2.91, -2.98, 0.01], ["Al", 0.03, -2.98, -2.92], ["Al", -2.86, 3.15, 0.03], ["Al", 0.05, 3.15, -2.88], ["Al", -2.87, -0.01, 3.18], ["Al", 3.21, -0.02, -2.86], ["Al", 0.03, -2.91, 3.18], ["Al", 3.2, -2.91, 0.03], ["Al", 0.09, 3.18, 3.24], ["Al", 3.25, 3.18, 0.06], ["Al", 3.23, 0.0, 3.22]]}}}, "notes": {"on all the methods": ["Charges from +1 to −1 were calculated, in a supercell of 48 atoms whose images lie 10.5 Å apart. There, at one mean-value k-point, away from Γ, VASP relaxed 23 defect structures with PBEsol, and then, with r²SCAN+rVV10, the best at each charge that the defect held. A relaxation stops, often at its first step in the second functional, once it is predicted to gain under 4 meV more in the first or 8 meV in the second (16 after its first step), and that gain is counted. One that runs out of steps may have up to 50 meV left. The size correction (after Kumagai and Oba) uses a static permittivity of 11.3. Of the structures in PBEsol, 12 began from random distortions, at charges of +1, 0 and −1. Where PBEsol left other forms near the best there, the lowest few were relaxed in r²SCAN+rVV10 too. That stage found no clearly lower state that is counted.", "Only the nearest neighbours are listed, so longer bonds may be left out.", "Every value leaves out spin–orbit coupling, which in r²SCAN+rVV10 narrows the host's gap by 0.18 eV (16%).", "The host was relaxed with its symmetry kept. On a coarser k-mesh that both codes took, VASP's gap with the supercell's PAW files differs from our DFT code's in HSE06 by +0.018 eV (+1.3%), and in DD-RSH-CAM by +0.088 eV (+6.0%). The conduction-band bottom is set by our DFT code's gap, so depths below it from VASP's cells would change by as much against VASP's own.", "DD-RSH-CAM's share of exact exchange comes from the electronic permittivity in r²SCAN, and wasn't made self-consistent. Fitted to the screening in the random-phase approximation on r²SCAN's bands, its inverse range is 1.16 Å⁻¹.", "The search can still miss a lower structure. In 91 settled defects of a random sample, twelve further random starting structures at each charge that they held lowered the least energy at some Fermi level by over 0.1 eV in 11, in r²SCAN's first supercell. The median of those falls was 0.4 eV (17% of the gap), and the largest 1.9 eV. Counting unstable charges too, 27 of 424 states fell by over 0.1 eV. This record's values include no such further random structures.", "To scale any error here, 0.1 eV is 7% of this crystal's gap in HSE06. The tests and other runs of ours that the methods' notes cite mostly used earlier builds of the programs."], "on r²SCAN+rVV10": ["Aligned by the mean electrostatic potential, HSE06's valence-band top lies 0.26 eV below r²SCAN+rVV10's, and its conduction-band bottom 0.04 eV above r²SCAN+rVV10's, whose gap is 1.13 eV with the supercell's settings. Unless it is said below, a deep level stays put while those edges move, so its depth changes by that edge's shift.", "With r²SCAN+rVV10, VASP also relaxed the states that are stable or nearly so in a larger supercell, of 96 atoms whose images lie 14.8 Å apart, and corrected them likewise. That changed their energies by −0.01 eV at +1, −0.02 eV at 0 and +0.02 eV at 0 with the electron trapped. In that cell they and the perfect crystal were last relaxed with four k-points in place of one, which by itself changed their energies by up to 0.05 eV, except that a state with a trapped or a widely spread carrier kept one, and takes that change from a state without it. The results include those changes, while the structures are the first cell's. Any other charge takes the change of the nearest one that was repeated without a trapped carrier. Counting from the valence-band top, the first cell alone gave (+1/0) at 1.27 eV. Not all of that is settled.", "It isn't known whether the defect can turn negative.", "At a charge of +1, it has 1 As at 2.66 Å and 3 Sb at 2.79 Å, where Al had 1 As at 2.51 Å and 3 Sb at 2.65 Å. At a charge of 0 the defect has the localised electron. 29% of its orbital is on one Sn, with 19% on one As and 23% in all on three Sb nearby. The Sn's bond to As, of 2.66 Å, lengthens by 0.12 Å, and its 3 bonds to Sb, of 2.79 Å, lengthen by 0.04 Å.", "These energies put the crystal 26 meV per atom above its competing phases of other formulas, which is within the functional's error, so it is taken as level with them, which narrows the chemical potentials' range or fixes them.", "These further numbers aren't settled. The distortion that traps the electron costs 0.20 eV, so that its light would peak at 1.10 eV.", "At a charge of 0 the electron is loosely trapped. In our tests such ones came out up to 1.1 eV deeper than in HSE06, so that charge's energy and levels aren't settled.", "These numbers aren't settled, and are only for information. With the Fermi level at the valence-band top, the formation energy came out at 0.93 eV at a charge of 0. A localised carrier's energy is from an orbital of the distorted cell without it, and moves with its band edge from r²SCAN to HSE06. Counted from the valence-band top, the runs put the level (+1/0) at 1.30 eV.", "With the Fermi level less than 0.37 eV above the valence-band top its energy is below zero, so it would form until it had pushed the Fermi level back.", "The chemical potentials rest on energies at 0 K in r²SCAN+rVV10, by our DFT code, of the elements, the host and any competing phases, each relaxed within its symmetry and searched for lower magnetic states in small cells. Those phases were picked from lists of known and predicted crystals by earlier calculations and learned potentials' estimates, so one may have been missed. Unmeasured cells that seem to be only the host with a little of the guest weren't counted.", "The potentials depend on a compound of which our lists have no measured structure. If it isn't really so stable, the defect would usually cost less."], "on HSE06": ["Our DFT code then relaxed the perfect cell and four of the defect's structures in HSE06, on the same lattice but without dispersion forces. The perfect cell's atoms moved by up to 0.01 Å, which gained 0.00 eV, and the defect's structures were given the same moves beforehand. The valence-band top and the gap of 1.42 eV are HSE06's by our DFT code for the crystal's own cell, whose atoms were relaxed likewise, but on a k-mesh and with its symmetry kept. That hardly changed the gap.", "At each structure's end our DFT code searched for a lower electronic state, with the net spin free. The atoms were held in that search, so it can miss a state that is lower only once they have moved. For the states that count it found none more than 0.03 eV lower.", "With r²SCAN+rVV10, VASP also relaxed the states that are stable or nearly so in a larger supercell, of 96 atoms whose images lie 14.8 Å apart, and corrected them likewise. That changed their energies by −0.01 eV at +1 and +0.02 eV at 0. In that cell they and the perfect crystal were last relaxed with four k-points in place of one, which by itself changed their energies by up to 0.05 eV, except that a state with a trapped or a widely spread carrier kept one, and takes that change from a state without it. HSE06 wasn't run in that cell, and its energies at those charges are given the same changes. Any other charge takes the change of the nearest one that was repeated without a trapped carrier. Where its own electron is spread and not trapped, that state takes the change of the one without it.", "As the Fermi level rises through the gap, the defect's charge goes from +1 to 0. (+1/0) is shallow: no deeper state of its electron was found, and a hydrogen-like model with a calculated band mass of 0.2 free-electron masses binds it by roughly 0.021 eV. No negative state was found to be stable in the gap (but no starting structure put a second electron into the first one's distortion).", "Counting from the valence-band top, the study from r²SCAN+rVV10's energies, in the same gap, has (+1/0) at 1.30 eV. That study's energy at a charge of 0 isn't plain r²SCAN's, whose self-interaction tends to spread a carrier. The trapped electron's energy is taken from its orbital, as calculated in the same structure without that carrier. Not all of that study's levels are settled.", "At a charge of +1, it has 1 As at 2.67 Å and 3 Sb at 2.79 Å, where Al had 1 As at 2.52 Å and 3 Sb at 2.65 Å.", "At a charge of −1 it can rearrange, but the best such structure that was found misses being stable by 0.19 eV where it comes nearest: it has 3 Sb at 2.87 Å and 1 As at 2.90 Å, where Al had 1 As at 2.52 Å and 3 Sb at 2.65 Å.", "The defect's own relaxation in HSE06 gained 0.00 eV at +1, 0.00 eV at 0 and 0.01 eV at −1.", "A shallow level's depth isn't the hybrid's own, since the model takes the mass and permittivity that the study in r²SCAN used."], "on DD-RSH-CAM": ["Our DFT code then relaxed the perfect cell and four of the defect's structures in DD-RSH-CAM, on the same lattice but without dispersion forces. The perfect cell's atoms hardly moved. The valence-band top and the gap of 1.47 eV are DD-RSH-CAM's by our DFT code for the crystal's own cell, whose atoms were relaxed likewise, but on a k-mesh and with its symmetry kept. That hardly changed the gap. DD-RSH-CAM's share of exact exchange falls from 100% at short range to 10% at long range, which is the inverse of the crystal's electronic permittivity, and is half way between at 0.4 Å.", "At each structure's end our DFT code searched for a lower electronic state, with the net spin free. The atoms were held in that search, so it can miss a state that is lower only once they have moved. For the states that count it found none more than 0.03 eV lower.", "With r²SCAN+rVV10, VASP also relaxed the states that are stable or nearly so in a larger supercell, of 96 atoms whose images lie 14.8 Å apart, and corrected them likewise. That changed their energies by −0.01 eV at +1 and +0.02 eV at 0. In that cell they and the perfect crystal were last relaxed with four k-points in place of one, which by itself changed their energies by up to 0.05 eV, except that a state with a trapped or a widely spread carrier kept one, and takes that change from a state without it. DD-RSH-CAM wasn't run in that cell, and its energies at those charges are given the same changes. Any other charge takes the change of the nearest one that was repeated without a trapped carrier. Where its own electron is spread and not trapped, that state takes the change of the one without it.", "As the Fermi level rises through the gap, the defect's charge goes from +1 to 0. (+1/0) is shallow: no deeper state of its electron was found, and a hydrogen-like model with a calculated band mass of 0.2 free-electron masses binds it by roughly 0.021 eV. No negative state was found to be stable in the gap (but no starting structure put a second electron into the first one's distortion).", "Counting from the valence-band top, the study from r²SCAN+rVV10's energies, in HSE06's gap of 1.4 eV, has (+1/0) at 1.30 eV. That puts (+1/0) 0.13 eV below HSE06's conduction-band bottom. That study's energy at a charge of 0 isn't plain r²SCAN's, whose self-interaction tends to spread a carrier. The trapped electron's energy is taken from its orbital, as calculated in the same structure without that carrier. Not all of that study's levels are settled.", "At a charge of +1, it has 1 As at 2.67 Å and 3 Sb at 2.79 Å, where Al had 1 As at 2.51 Å and 3 Sb at 2.65 Å.", "The defect's own relaxation in DD-RSH-CAM gained 0.00 eV at +1, 0.00 eV at 0 and 0.00 eV at −1.", "A shallow level's depth isn't the hybrid's own, since the model takes the mass and permittivity that the study in r²SCAN used."]}, "run_times": ["HSE06 single point, with a search for lower states, in our DFT code (48 atoms): 87 s on 8 vCPUs (AMD EPYC).", "HSE06 relaxation, with a search for lower states, in our DFT code (48 atoms): 15 s on one H200.", "HSE06 band edges of the host in our DFT code (8 atoms): 7 s on 16 vCPUs (AMD EPYC).", "HSE06 relaxation of the host's own cell in our DFT code (8 atoms): 12 s on 8 vCPUs (Intel Xeon).", "HSE06 band edges of the host in our DFT code (8 atoms): 7 s on 8 vCPUs (AMD EPYC).", "HSE06 relaxation, with a search for lower states, in our DFT code, 4 runs (48 atoms): 118 to 388 s each on 8 vCPUs (AMD EPYC, Intel Xeon).", "DD-RSH-CAM single point, with a search for lower states, in our DFT code (48 atoms): 124 s on 8 vCPUs (AMD EPYC).", "DD-RSH-CAM relaxation, with a search for lower states, in our DFT code, 5 runs (48 atoms): 78 to 350 s each on 8 vCPUs (AMD EPYC).", "DD-RSH-CAM band edges of the host in our DFT code (8 atoms): 8 s on 16 vCPUs (AMD EPYC).", "DD-RSH-CAM relaxation of the host's own cell in our DFT code (8 atoms): 22 s on 8 vCPUs (Intel Xeon).", "DD-RSH-CAM band edges of the host in our DFT code (8 atoms): 44 s on 8 vCPUs (Intel Xeon).", "HSE06 single point of a reference in our DFT code, 2 runs (1 to 2 atoms): 11 to 12 s each on 8 vCPUs (AMD EPYC).", "r²SCAN+rVV10 single point, with a search for lower states, in our DFT code, 3 runs (48 atoms): 30 to 94 s each on 8 vCPUs (AMD EPYC, Intel Xeon).", "r²SCAN+rVV10 single point of a reference in our DFT code, 2 runs (1 to 2 atoms): 4 to 8 s each on 8 vCPUs (AMD EPYC)."]}